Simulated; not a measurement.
{"formula": "Ag4Au7Al", "space_group": "P-3m1", "property": "relaxed structure and formation energy", "method": {"name": "r²SCAN", "program": "dft", "known_error": "On alloys and other crystals with few anions or none in our tests, it missed measured formation enthalpies by 0.05 eV per atom and volumes by 1.5% on average. Its competing phases and elements may have used any of our builds. Put on one zero, their energies agreed within 0.13 meV per atom in nine of ten, but about one magnetic run in fifty ended in another state."}, "notes": ["A learned potential took the relaxation's first steps, and DFT finished it. No distortion of lower symmetry was looked for, except any that an order of spins or orbitals brings, so the crystal may be unstable against one.", "The values with spin–orbit coupling rest on a further run, with no atom moved. All the others leave it out.", "The hull is built from a list of measured and predicted phases of these elements, in the same method. Most of those were relaxed by a learned potential and then loosely by DFT, which in a few left the potential's cell as it was.", "In our tests the cohesive energies of 22 transition metals missed by 0.4 eV per atom on average, and a compound carries its elements' errors in proportion.", "The states at the Fermi level are averaged over about 0.1 eV.", "A label such as Ag1 counts that element's sites, in the structure's order.", "The formation energy is relative to fcc Ag, fcc Au and fcc Al.", "Our list of phases has no other structure of this formula, so none was compared."], "values": {"formation_energy_eV_per_atom": -0.084, "energy_above_hull_meV_per_atom": 53, "cohesive_energy_eV_per_atom": 3.34, "band_gap_eV": 0.0, "states_at_fermi_level_per_eV_per_atom": 0.27, "unenhanced_sommerfeld_coefficient_mJ_per_K2_per_mol_of_atoms": 0.64, "density_g_per_cm3": 14.73, "volume_Å3_per_atom": 17.26, "magnetic_order": "none", "formation_energy_with_spin_orbit_eV_per_atom": -0.087, "band_gap_with_spin_orbit_eV": 0.0, "states_at_fermi_level_with_spin_orbit_per_eV_per_atom": 0.28, "dimensions_of_bonding": 3, "is_polar": false, "nearest_neighbours_Å": {"Au–Al": 2.66, "Ag–Au": 2.88}, "neighbours": {"Ag1 and Ag2": "6 Au at 2.88 to 2.93 Å and 6 Ag at 2.94 Å [cuboctahedron]", "Au1": "6 Ag at 2.90 Å and 6 Au at 2.94 Å [cuboctahedron]", "Au2 and Au4": "3 Ag at 2.88 to 2.89 Å and 9 Au at 2.94 Å [cuboctahedron]", "Au3": "3 Al at 2.66 Å, 3 Ag at 2.93 Å and 6 Au at 2.94 Å [cuboctahedron]", "Al": "6 Au at 2.66 Å and 6 Al at 2.94 Å [cuboctahedron]"}, "lowest_mixture_of_other_formulas": [{"formula": "AgAu", "space_group": "P4/mmm", "share_of_atoms": 0.667, "formation_energy_eV_per_atom": -0.079, "structure_is_by_analogy": true}, {"formula": "Au8Al3", "space_group": "R-3c", "share_of_atoms": 0.229, "formation_energy_eV_per_atom": -0.274, "structure_is_from": "the Materials Project"}, {"formula": "Au4Al", "space_group": "P2_13", "share_of_atoms": 0.104, "formation_energy_eV_per_atom": -0.212, "structure_is_from": "the Materials Project"}], "energy_above_that_mixture_meV_per_atom": 53}, "structure": {"cell": {"a": 2.938, "c": 27.701}, "sites": [["Ag", "2d", "1/3", "2/3", 0.0848], ["Ag", "2d", "1/3", "2/3", 0.3399], ["Au", "1a", 0, 0, 0], ["Au", "2c", 0, 0, 0.2554], ["Au", "2d", "1/3", "2/3", 0.5739], ["Au", "2d", "1/3", "2/3", 0.8312], ["Al", "1b", 0, 0, 0.5]], "relaxed_in": "r²SCAN", "before_relaxation": {"source": "a calculated one from the Alexandria database", "space_group": "P-3m1", "cell": {"a": 2.991, "c": 27.602}, "sites": [["Ag", "2d", "1/3", "2/3", 0.0847], ["Ag", "2d", "1/3", "2/3", 0.3395], ["Au", "1a", 0, 0, 0], ["Au", "2c", 0, 0, 0.2548], ["Au", "2d", "1/3", "2/3", 0.5735], ["Au", "2d", "1/3", "2/3", 0.831], ["Al", "1b", 0, 0, 0.5]]}}, "notes_on_the_results": {"notes": ["No lower state came from starting with parallel spins."]}, "run_times": {"relaxation_and_ground_state": ["The learned potential PET-MAD, first guess at the structure, which DFT may not use (12 atoms): 12 s on 4 vCPUs (AMD EPYC).", "r²SCAN single point, 5 runs (12 atoms): from 11 s (144 k-points, light settings) to 32 s (576 k-points) on 4 vCPUs (Intel Xeon), summing to 1.8 min.", "r²SCAN relaxation, 2 runs (12 atoms): 13 s (225 k-points, 6 steps) and 23 s (576 k-points, 5 steps) on 16 vCPUs (Intel Xeon).", "r²SCAN single point with band energies (12 atoms, 338 k-points, bands at 122 k-points): 24 s on 16 vCPUs (Intel Xeon).", "r²SCAN single point with density of states (12 atoms, 144 k-points, 1,152-point k-mesh for the density of states): 12 s on 16 vCPUs (Intel Xeon).", "r²SCAN+SOC single point with density of states (12 atoms, 144 k-points, 1,152-point k-mesh for the density of states): 39 s on 16 vCPUs (Intel Xeon).", "Together these used 38 vCPU-minutes."]}}